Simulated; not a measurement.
{"formula": "Sc2PtZn", "space_group": "P4/mmm", "property": "Bader charges", "method": {"name": "r²SCAN, with Bader's analysis of the density", "program": "our DFT code", "known_error": "In our tests on over 100 crystals, our DFT code's and VASP's mean charges of an element differed by 0.01 e in the median, and by about 0.3 e at most, in perchlorates, where our DFT code's match a calculation with all the electrons."}, "notes": ["A Bader charge is not an oxidation state: in a salt it's usually smaller, and in an alloy it also counts how the atoms share the space.", "Our own script averages the atoms' charges, and gives any maximum of the density on a bond between two like atoms of a non-metal or metalloid to those atoms.", "Electrons between the atoms, as in an electride, count as an atom's unless the density has a maximum there.", "The values leave out spin–orbit coupling."], "structure": {"cell": {"a": 4.637, "c": 3.329}, "sites": [["Sc", "2e", 0, 0.5, 0.5], ["Pt", "1a", 0, 0, 0], ["Zn", "1c", 0.5, 0.5, 0]], "relaxed_in": "r²SCAN", "starting_structure": "a calculated one from the Open Quantum Materials Database"}, "values": {"mean_charges_e": {"Sc": 1.57, "Pt": -2.12, "Zn": -1.02}, "mean_basin_volumes_Å3": {"Sc": 11.0, "Pt": 28.5, "Zn": 21.1}}, "ground_state": {"method": "r²SCAN", "program": "our DFT code", "energy_above_hull_meV_per_atom": 0, "magnetic_order": "none"}, "run_times": {"this_property": ["Our DFT code, r²SCAN single point with Bader charges (4 atoms, 2,744 k-points): 18 s on 4 vCPUs (AMD EPYC)."]}}